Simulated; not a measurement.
{"material": "amorphous Ta₆₀Nb₂₃La₁₇ oxide", "nominal_atomic_percent": {"La": 5.11, "Nb": 6.91, "O": 69.97, "Ta": 18.02}, "how_its_cells_were_made": "The learned potential PET-MAD-S 1.6 cooled 6 melts of about 100 atoms (starting temperature 3900 to 4400 K) at 85 to 98 K/ps, with its pressure corrected to DFT's, to 45% of their starting temperature, and then to 300 K in a few ps. VASP, in r²SCAN+rVV10 without spin, then relaxed each glass's atoms and volume at 0 K. Springs kept the hot anions from pairing. So fast a quench leaves more disorder than a real glass has, and the composition may really crystallise or unmix.", "cell": "Number 2 of 6. One cell's values scatter about the glass's.", "atoms_in_the_cell": {"La": 5, "Nb": 7, "O": 70, "Ta": 18}, "structure": {"method": "A learned potential's quench, last relaxed in r²SCAN+rVV10 by our DFT code.", "cubic_cell_side_angstrom": 11.34, "positions_angstrom": {"La": [[10.18, 1.44, 4.19], [1.45, 0.99, 9.41], [4.4, 9.67, 0.92], [7.82, 5.66, 8.49], [3.19, 6.04, 2.62]], "Nb": [[7.24, 3.75, 3.43], [8.28, 10.32, 1.88], [11.0, 4.32, 9.9], [5.32, 5.06, 5.62], [4.07, 7.15, 9.32], [3.28, 1.93, 3.07], [1.38, 0.13, 1.2]], "O": [[5.22, 10.28, 10.1], [3.29, 0.91, 4.71], [1.95, 4.94, 6.8], [5.93, 1.71, 10.9], [11.11, 0.15, 11.2], [7.13, 8.88, 2.27], [10.95, 8.85, 8.55], [6.2, 11.13, 1.65], [10.25, 5.83, 4.84], [8.91, 7.38, 7.04], [10.66, 8.47, 3.89], [7.17, 9.67, 7.63], [1.26, 3.41, 9.07], [10.35, 3.3, 2.1], [8.17, 5.43, 2.77], [4.42, 4.07, 6.91], [8.76, 7.83, 9.49], [9.84, 9.6, 6.35], [5.05, 2.06, 2.55], [0.7, 11.15, 5.61], [2.77, 3.48, 1.96], [6.63, 4.07, 10.0], [6.93, 6.57, 0.96], [7.25, 3.24, 7.68], [9.61, 9.27, 1.23], [8.94, 10.88, 3.42], [0.18, 3.02, 5.32], [3.43, 5.25, 9.27], [1.14, 1.61, 2.75], [5.79, 5.46, 3.61], [9.86, 4.04, 8.16], [9.68, 5.67, 10.37], [8.0, 7.5, 4.33], [6.6, 5.88, 6.51], [6.64, 3.74, 1.37], [8.94, 3.68, 4.27], [10.28, 2.75, 10.64], [6.04, 0.75, 8.13], [1.65, 6.24, 4.61], [0.3, 7.62, 6.34], [3.2, 0.26, 2.06], [2.61, 7.33, 7.99], [4.29, 5.27, 0.65], [4.97, 8.34, 8.17], [2.36, 1.81, 7.22], [5.82, 6.42, 9.85], [2.24, 9.1, 5.82], [8.37, 0.67, 0.63], [4.02, 6.54, 5.47], [4.93, 7.67, 2.56], [4.15, 2.61, 9.09], [0.43, 6.08, 9.11], [10.46, 6.51, 2.11], [3.04, 3.58, 4.46], [0.73, 4.65, 0.18], [1.76, 7.82, 2.21], [8.09, 1.74, 9.42], [0.5, 10.22, 2.21], [3.57, 7.95, 10.83], [1.48, 1.94, 0.26], [1.53, 10.56, 7.91], [2.35, 10.68, 11.2], [0.15, 7.95, 0.06], [0.79, 4.58, 3.11], [6.2, 3.42, 4.93], [9.06, 1.52, 6.18], [7.73, 1.99, 2.83], [4.02, 10.77, 7.13], [10.45, 1.22, 8.62], [9.01, 10.51, 9.49]], "Ta": [[2.53, 0.23, 6.28], [6.55, 1.6, 1.32], [2.95, 3.87, 8.2], [0.89, 3.31, 1.48], [5.99, 5.17, 0.11], [10.69, 7.36, 9.87], [9.03, 2.37, 7.78], [11.33, 8.29, 2.05], [6.74, 7.1, 2.78], [2.32, 7.22, 6.15], [0.44, 9.53, 6.74], [6.08, 2.36, 9.07], [8.9, 9.15, 8.09], [5.44, 10.23, 8.3], [9.64, 7.58, 5.24], [10.05, 4.98, 3.11], [9.54, 0.75, 10.37], [1.43, 4.31, 5.04]]}}, "density": {"method": "The volume that VASP's r²SCAN+rVV10 gave after the learned potential's quench.", "known_error": "It was 4% from the measured density (root mean square) in 45 oxide glasses and dense films.", "g_per_cm3": 6.52}, "thermal_conductivity": {"method": "Calculated by the harmonic theory of Allen and Feldman, in r²SCAN+rVV10 without spin, by our plane-wave PAW DFT code. That relaxed the cell's atoms again at its volume, to 0.003 eV/Å, and found its force constants by perturbation theory, at 500 eV and Γ. They were interpolated to 4×4×4 wavevectors, with the long-ranged forces of the Born charges. A mode's diffusivity sums its couplings to the others by the heat flux, and we gave that sum's delta function a Gaussian's standard deviation of 1.1 meV, which is four spacings of the lower half of the modes. The modes have Bose–Einstein statistics, and the structure is frozen at every temperature. Anharmonicity, the long free paths of sound waves, any electrons' heat and a film's interfaces are left out.", "known_error": "It usually reads low, and it failed its check on films. For about 55 bulk oxide glasses at room temperature, it gave a median 0.8 of the measured value, and 0.65 to 1.1 for eight in ten. About a quarter of those were measured as diffusivities, which we multiplied by our own heat capacities. For 19 oxide and nitride films the median was 0.8 too, but that range was 0.5 to 1.6, and it predicted the changes between one laboratory's films no better than assuming none. In–Zn and In–Ga–Zn oxides read 0.45 to 0.75, and no oxide of Hf or Zr could be checked. Other temperatures are nearly unchecked, and the cold values can be much lower still, as Si₃N₄'s was at 100 K.", "at_300_k_w_per_m_k": 0.649, "along_x_y_and_z_at_300_k_w_per_m_k": [0.646, 0.7, 0.602], "by_temperature_w_per_m_k": {"100 K": 0.337, "150 K": 0.454, "200 K": 0.54, "250 K": 0.603, "300 K": 0.649, "400 K": 0.71, "500 K": 0.746, "600 K": 0.767}}, "dielectric_response": {"method": "Perturbation theory in r²SCAN+rVV10 by our DFT code, on a shifted 2×2×2 mesh, with the ions' part from the harmonic modes at Γ. One soft mode can dominate that part in a cell.", "known_error": "These weren't themselves checked against measurements. In 356 oxide cells both constants were a median 2% above those of a method in VASP, whose static constant erred by about 25% against measured oxides. That one was 1.6 to 1.8 times too high for five of nine films with much La or Zr, and only 0.4 to 0.6 of the four highest measured constants, those of Nb₂O₅, SrTa₂O₆, LaLuO₃ and a bismuth borate.", "electronic_dielectric_constant": 4.21, "static_dielectric_constant": 21.8, "mean_born_charges_e": {"La": 4.56, "Nb": 5.75, "O": -2.47, "Ta": 6.09}}, "run_times": ["r²SCAN+rVV10 relaxation, perturbation theory with a field and Allen–Feldman sums in our DFT code (100 atoms): 623 s on 16 vCPUs (AMD EPYC)."]}